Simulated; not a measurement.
{"formula": "Ba3Ho2P4S16", "space_group": "Pbcn", "property": "relaxed structure and ground state", "method": {"name": "MS2", "program": "VASP 6.6.1", "in_general": "The crystal is relaxed with density functional theory in VASP, a plane-wave PAW code, using MS2, a meta-GGA functional, with spin. DFT starts from a learned potential's guess (PET-MAD or PET-OMat) where that lies near the starting structure, and from the starting structure too where the guess goes far. A few collinear magnetic orders are tried wherever a moment survives, and the relaxation keeps the starting symmetry unless such an order lowers it. All this is at 0 K, for perfectly ordered crystals, without zero-point energy, spin–orbit coupling, a Hubbard U or long-range dispersion forces. VASP gives the energies, forces and stresses, and our own optimiser moves the atoms and the cell, with the stress corrected for the finite cutoff. In our tests, runs on one structure settled in states up to 0.17 eV per atom apart, and volumes were up to 8% too small.", "caveats": ["Holding 4f in the core can leave false steps in formation energy against La and Lu, which keep it in the valence. We haven't measured them in MS2. A frozen 4f shell overstates the lanthanides' contraction. In our r²SCAN tests against measured cells, insulators' volumes were typically 2% too large with Pr or Nd and 1 to 2% too small with Dy to Tm, against 0.5% too large with Y, La or Lu.", "Our PAW files hold the 4f electrons of Ho in the core, as those of a trivalent ion, so its 4f moments and levels are left out unless a method treats that shell by name."]}, "notes": ["Ho is calculated as trivalent, with its 4f electrons held in the core, so their moment and levels are left out.", "Holding 4f in the core can leave false steps in formation energy against La and Lu, which keep it in the valence. We haven't measured them in MS2. A frozen 4f shell overstates the lanthanides' contraction. In our r²SCAN tests against measured cells, insulators' volumes were typically 2% too large with Pr or Nd and 1 to 2% too small with Dy to Tm, against 0.5% too large with Y, La or Lu."], "values": {"volume_Å3_per_atom": 25.2, "density_g_per_cm3": 3.63, "formation_energy_eV_per_atom": -1.305, "band_gap_eV": 2.83, "least_direct_gap_eV": 2.85, "magnetic_order_without_4f_moments": "none"}, "structure": {"cell": {"a": 19.238, "b": 10.337, "c": 12.674}, "sites": [["Ba", "4c", 0, 0.1175, 0.25], ["Ba", "8d", 0.227, 0.21, 0.6079], ["Ho", "8d", 0.0734, 0.3719, 0.8871], ["P", "8d", 0.102, 0.4953, 0.1394], ["P", "8d", 0.1311, 0.0639, 0.9514], ["S", "8d", 0.0164, 0.3883, 0.0987], ["S", "8d", 0.0326, 0.1216, 0.9139], ["S", "8d", 0.068, 0.3215, 0.6698], ["S", "8d", 0.147, 0.071, 0.1118], ["S", "8d", 0.1496, 0.1142, 0.3945], ["S", "8d", 0.1517, 0.4362, 0.2692], ["S", "8d", 0.1665, 0.4953, 0.5137], ["S", "8d", 0.1911, 0.2094, 0.8862]], "relaxed_in": "MS2", "starting_structure": "a measured one from the Crystallography Open Database", "before_relaxation": {"space_group": "Pbcn", "cell": {"a": 19.088, "b": 10.248, "c": 12.565}, "sites": [["Ba", "4c", 0, 0.1194, 0.25], ["Ba", "8d", 0.2275, 0.2105, 0.6114], ["Ho", "8d", 0.0733, 0.372, 0.8869], ["P", "8d", 0.1023, 0.4949, 0.1396], ["P", "8d", 0.131, 0.0621, 0.9515], ["S", "8d", 0.0157, 0.3869, 0.0988], ["S", "8d", 0.0315, 0.1194, 0.9145], ["S", "8d", 0.0691, 0.3194, 0.6691], ["S", "8d", 0.1469, 0.0697, 0.113], ["S", "8d", 0.1502, 0.1173, 0.3942], ["S", "8d", 0.1522, 0.4328, 0.2698], ["S", "8d", 0.1677, 0.494, 0.5137], ["S", "8d", 0.1921, 0.2078, 0.8853]]}}, "measured": ["The calculation began from the structure of COD 4000673 (Klawitter et al., Chemistry of Materials, 2005, doi:10.1021/cm051860n)."], "notes_on_the_results": {"notes": ["Relaxed Ba₃Ho₂P₄S₁₆: space group Pbcn, 100 atoms in the primitive cell, 25.20 Å³ per atom, 3.63 g/cm³", "Neighbours: Ba1 has 8 S (2 at 3.29, 2 at 3.36 and 4 at 3.41 Å) [distorted BaS₈ cube]. Ba2 has 9 S at 3.24 to 3.59 Å. Ho has 8 S at 2.72 to 3.03 Å. P1 and P2 have 4 S at 2.00 to 2.07 Å. S1 and S3 have 1 P at 2.04 to 2.05 Å, 2 Ho at 2.80 to 3.03 Å and 1 Ba at 3.36 to 3.41 Å. S2 and S6 have 1 P at 2.00 to 2.04 Å, 1 Ho at 2.72 to 2.90 Å and 1 Ba at 3.29 to 3.45 Å. S4 has 1 P at 2.06 Å and 3 Ba (1 at 3.29, 1 at 3.32 and 1 at 3.36 Å). S5 has 1 P at 2.01 Å and 2 Ba at 3.24 and 3.41 Å. S7 and S8 have 1 P at 2.02 to 2.07 Å, 1 Ho at 2.77 to 2.82 Å and 2 Ba at 3.25 to 3.59 Å. The shortest Ba–P distance is 3.90 Å.", "Formation energy: −1.305 eV per atom, from bcc Ba (space group Im-3m), hcp Ho (space group P6_3/mmc), black P (space group Cmce; measured enthalpies usually start from red P or else from white P, which lies higher) and orthorhombic S₈ (space group Fddd).", "Magnetism: no moments survive from a start with parallel spins. Ho's 4f moment is left out, since its 4f electrons are held in the core.", "Band gap (MS2): 2.83 eV, indirect, from Γ to a point near k = (0.04, 0.21, 0.23). At their nearest, the two edges' k-points lie 0.17 Å⁻¹ apart. The least direct gap is 2.85 eV, at a point near k = (0, 0, 0.22). Here k is in the reciprocal axes of the conventional cell."]}, "run_times": {"this_calculation": ["The learned potential PET-OMat, first guess at the structure, which DFT may not use (100 atoms): 23 s on 4 vCPUs (AMD EPYC).", "VASP, MS2 single point, 2 runs (100 atoms): 49 min (4 k-points, spin-polarised, light settings) and 75 min (12 k-points) on 16 vCPUs.", "The learned potential PET-OMat, finite-difference Hessian to precondition DFT's relaxation (100 atoms): 23 s on 4 vCPUs (AMD EPYC).", "VASP, MS2 relaxation (100 atoms, 4 k-points, 3 steps): 79 min on 32 vCPUs (AMD EPYC).", "VASP, MS2 single point with band energies, unfinished (100 atoms, 4 k-points): 6.0 h on 16 vCPUs (AMD EPYC).", "VASP, MS2 single point with band energies (100 atoms, 12 k-points, bands at 73 k-points): 3.6 h on 32 vCPUs (Intel Xeon).", "Together these used 287 vCPU-hours."]}}